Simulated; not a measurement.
{"formula": "ZnS", "space_group": "F-43m", "property": "band gap", "method": {"name": "HSE06, without phonons or spin–orbit coupling, but for the values that name the coupling", "program": "dft", "known_error": "In our tests on 150 semiconductors to which it gave 1 to 4 eV, HSE06 missed the measured gap by 0.3 eV on average, and was up to about 1 eV too narrow in ionic ones."}, "structure": {"cell": {"a": 5.39}, "sites": [["Zn", "4a", 0, 0, 0], ["S", "4c", 0.25, 0.25, 0.25]], "relaxed_in": "r²SCAN", "starting_structure": "a measured one from the Crystallography Open Database"}, "values": {"band_gap_eV": 3.38, "gap_type": "direct", "valence_top_at": "Γ", "conduction_bottom_at": "Γ", "least_direct_gap_eV": 3.38, "band_gap_with_spin_orbit_eV": 3.36}, "measured": ["The measured band gap is 3.85 eV, at 19 K, taken here to be of the form with space group F-43m (quoted by Cardona et al., arXiv:0911.5022, 2009).", "The measured spin–orbit splitting of the valence-band top is 0.067 eV (quoted by Cardona et al., arXiv:0911.5022, 2009).", "A measured gap includes the effects of vibrations and of spin–orbit coupling, which usually narrow it, and an optical one is lower again by the exciton's binding. Where the gap is indirect, a value that isn't said to be direct or indirect may be the lowest direct gap.", "Measured: band gap 3.8 eV (cubic, single crystal).", "Measured: band gap 3.54 eV (sphalerite, 298 K).", "Measured: band gap 3.54 eV (β, 300 K).", "Measured: band gap 3.68 eV (zincblende, 300 K).", "Measured: band gap 3.8 eV (sphalerite, p-type).", "Measured: band gap 3.6 eV (sphalerite, at Γ)."], "ground_state": {"method": "r²SCAN", "program": "dft", "energy_above_hull_meV_per_atom": 0, "band_gap_eV": 2.7, "magnetic_order": "none"}, "notes_on_the_results": {"notes": ["The gap with spin–orbit coupling is HSE06's, less the 0.02 eV that the coupling takes from the gap in r²SCAN on this structure."]}, "run_times": {"this_property": ["HSE06 single point (2 atoms, 6×6×6 k-mesh): 3 s on 16 vCPUs (Intel Xeon).", "r²SCAN+SOC single point with band energies (2 atoms, 6×6×6 k-mesh, with a search for the band edges): 10 s on 4 vCPUs (Intel Xeon).", "Together these used 88 vCPU-seconds.", "Of these, the runs added for a study of the band edges with spin–orbit coupling used 40 vCPU-seconds."]}}